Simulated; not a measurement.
{"formula": "P4S3", "space_group": "Pnma", "property": "a structure, formation energy and energy above competing phases from up to four learned potentials", "method": {"name": "a look by learned potentials, starting from the crystal as relaxed in r²SCAN+rVV10", "program": "UPET 0.3.1; MACE 0.3.16; ASE 3.30", "run_in": "the learned potential PET-MAD", "as_run": ["Learned potentials relaxed the crystal again, with its symmetry kept, so the structure and all values here come from their relaxations and not from DFT's. They give no moments and no gap. This is PET-MAD's structure."], "in_general": "Up to four learned potentials, and not DFT, relax the crystal, its elements and its likeliest competing phases: PET-MAD 1.6 and PET-OMATPES, which learned r²SCAN, and PET-OMat and MACE-MPA-0, which learned PBE. The first that suits it gives the values. None has dispersion or tells magnetic orders apart. For nine in ten dense, nonmagnetic crystals, volume was within 1% of r²SCAN's, and energy above competing phases within 25 meV per atom. ASE relaxes each structure, and our own scripts compare their energies. A gas is taken as a solid, with a fixed correction to r²SCAN's gas in the potentials that learned that functional.", "caveats": ["This crystal's bonds form no network in three dimensions. If its parts are held together only weakly, the volume can be far off, since the energy then changes little with the gaps between them and no potential has dispersion."]}, "notes": ["potential | learned from | space group | volume (Å³ per atom) | formation energy (eV per atom) | height above the lowest mixture (meV per atom) | height above the formula's lowest other listed structure (meV per atom)", "Fixed settings of the potentials' relaxations of a crystal and its competing phases, unless a run says otherwise: BFGS moves the atoms and the cell together, in steps of up to 0.15 Å, until the forces are under 0.003 eV/Å or ten energies in a row lie within 0.04 meV per atom. It stops after 300 steps, or fewer in a cell of over 20 atoms, and has then settled only if its energy moved by under 2 meV per atom in the last fifth of those steps."], "caution": "Some of these results are doubtful; see the notes after them.", "structure": {"cell": {"a": 10.435, "b": 9.567, "c": 13.736}, "sites": [["P", "4c", 0.0192, 0.25, 0.0055], ["P", "4c", 0.078, 0.25, 0.2414], ["P", "4c", 0.2124, 0.25, 0.6807], ["P", "4c", 0.4655, 0.25, 0.9695], ["P", "8d", 0.0477, 0.1331, 0.7471], ["P", "8d", 0.2327, 0.1326, 0.1623], ["S", "4c", 0.1677, 0.25, 0.5314], ["S", "4c", 0.4257, 0.25, 0.358], ["S", "8d", 0.067, 0.5813, 0.3728], ["S", "8d", 0.1479, 0.0823, 0.0287]], "relaxed_in": "r²SCAN+rVV10", "starting_structure": "a calculated one from the Materials Project"}, "values": {"volume_in_a_learned_potential_at_its_own_relaxed_structure_in_Å³_per_atom": 27.32, "formation_energy_in_a_learned_potential_at_its_own_relaxed_structures_in_eV_per_atom": -0.156, "energy_above_competing_phases_in_a_learned_potential_at_its_own_relaxed_structures_in_meV_per_atom": 14}, "notes_on_the_results": {"notes": ["Learned potentials relaxed the crystal again, with its symmetry kept, so the structure and all values here come from their relaxations and not from DFT's. They give no moments and no gap. This is PET-MAD's structure.", "Relaxed P₄S₃: space group Pnma, 56 atoms in the primitive cell, 27.32 Å³ per atom, 1.91 g/cm³", "{\"group\": \"Pnma\", \"cell\": {\"a\": 10.498, \"b\": 9.783, \"c\": 14.897}, \"sites\": [[\"P\", \"4c\", 0.0206, 0.25, 0.0132], [\"P\", \"4c\", 0.0564, 0.25, 0.2326], [\"P\", \"4c\", 0.1991, 0.25, 0.6845], [\"P\", \"4c\", 0.4578, 0.25, 0.9574], [\"P\", \"8d\", 0.0332, 0.1354, 0.7432], [\"P\", \"8d\", 0.2176, 0.1349, 0.1679], [\"S\", \"4c\", 0.1587, 0.25, 0.5467], [\"S\", \"4c\", 0.4143, 0.25, 0.366], [\"S\", \"8d\", 0.0778, 0.5854, 0.3687], [\"S\", \"8d\", 0.1453, 0.0858, 0.041]]}", "Neighbours: P1 and P4 have 3 S at 2.11 to 2.12 Å. P2, P3, P5 and P6 have 1 S at 2.09 to 2.10 Å and 2 P at 2.24 to 2.25 Å. S1, S2, S3 and S4 have 2 P at 2.09 to 2.12 Å (103° apart).", "The strongest bonds, judged by their lengths, form separate P₄S₃ groups, and the shortest contact between those is S–S at 3.69 Å.", "PET-MAD | r²SCAN | Pnma | 27.32 | −0.156 | 14 | 2", "PET-OMATPES | r²SCAN | Pnma | 26.45 | −0.135 | 17 | −1", "PET-OMat | PBE | Pnma | 32.93 | −0.140 | 12 | 2", "MACE-MPA-0 | PBE | Pnma | 31.31 | −0.160 | −25 | −1", "Each potential's energies are on its own scale. It relaxed the elements too, and the listed phases that were likeliest to compete: 10 compounds of other formulas and one other structure of this formula. In PET-MAD the energy above these competing phases is 14 meV per atom, which is the height above the mixture. The crystal lies within 5 meV per atom of the lowest other listed structure in that potential, which counts as a tie.", "In PET-MAD and PET-OMat, the lowest mixture is 86% PS (structure by analogy, space group P2_1/c) and 14% elemental P (space group Cmce), by atoms. In PET-OMATPES, it is 67% P₄S₇ (from the Materials Project, space group P2_1/c) and 33% elemental P (space group Cmce), by atoms. In MACE-MPA-0, it is 86% P₄S₄ (from the Materials Project, space group C2/c) and 14% elemental P (space group Cmce), by atoms. In each potential, the formula's lowest other listed structure is P₄S₃ (from the Materials Project, space group Pnma).", "The two that learned r²SCAN differ by 3% in volume, so the structure above is doubtful, and the other's may be the nearer to r²SCAN's own. In PET-OMat and MACE-MPA-0, which learned PBE, the volume is at least 14% larger than in PET-MAD and PET-OMATPES, which learned r²SCAN, where about 2% is usual. This crystal's bonds form no network in three dimensions. If its parts are held together only weakly, the volume can be far off, since the energy then changes little with the gaps between them and no potential has dispersion.", "Relaxing the crystal took 42 steps in PET-MAD, 52 steps in PET-OMATPES (from PET-MAD's result), 55 steps in PET-OMat and 69 steps in MACE-MPA-0."], "on_the_method": {"caveats": ["The two that learned r²SCAN differ by 3% in volume, so the structure above is doubtful, and the other's may be the nearer to r²SCAN's own."]}}, "run_times": {"this_calculation": ["The learned potentials MACE-MPA-0, PET-MAD, PET-OMat and PET-OMATPES, relaxation in each, 16 runs: from 22 s (4 atoms) to 1.9 min (33 atoms) on 4 vCPUs, summing to 19 min."]}}